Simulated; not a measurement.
{"material": "amorphous La₀.₈Ti₀.₂O₁.₆ on GaN", "family": "amorphous insulators on GaN and silicon carbide", "design": {"channel": "GaN", "host": "La", "guest": "Ti", "share": 0.2, "nitrogen": 0}, "what": "one periodic stack of amorphous La₀.₈Ti₀.₂O₁.₆ and GaN(0001), with two interfaces", "formula": "Ga120La32Ti8H18N120O73", "method": "Quenched from the melt with the learned potential PET-MAD, and partly relaxed in r²SCAN with the channel's inner planes held. The barriers use this stack's line-up, HSE06 edges for the channel, and dielectric-dependent PBE0 edges for the vibrating glass. The channel is two mirrored halves, whose backs are capped with hydrogen and face each other across a gap.", "check_against_measurements": {"summary": "Barriers for holes were compared with 18 photoemission values from three groups, mostly of simple oxides on GaN. A change of insulator within one group's values was 0.63 eV off, against 1.03 eV for predicting no change, but among the metal oxides alone it was hardly better than predicting no change. Barriers for electrons failed the same check (1.6 eV off, no better than no change), and oxynitrides, the interface's own dipole and the other properties are unchecked.", "properties": {"barrier for holes": {"bar": "missed, with an error in a change of 0.63 eV, where 0.5 was allowed and predicting no change gives 1.03", "least_change_taken_as_resolved": "0.65 eV"}}, "failed": {"barrier for electrons": "an error in a change of 1.63 eV, against a bar of 0.50 and 1.60 for predicting no change"}}, "known_limit": "Against 12 measured cases on GaN and SiC, ten of this method's conduction edges were within about 0.8 eV, as often high as low. MgO's was about 3 eV too low, and that of an oxide of Al and Ti 1.5 eV too high. So a change in the barrier for electrons between insulators was no better than predicting none.", "caveats": ["By our own rule, a cell is partly crystallised if its cations' strongest Bragg peak is over half a perfect crystal's. Glassy ones have 0.15 to 0.4 of it, and some lie between.", "The hybrid's gaps of these glasses can miss those of real films by about 2 eV either way. Silica's is 9.9 eV against a measured 8.9 (Afanas'ev and Stesmans, 2000), and MgO's barriers on GaN are 2.3 eV for holes and 0.1 for electrons, against a measured 1.2 and 2.8 (Supardan and colleagues, 2019)."], "against_photoemission": "This very pair wasn't compared. In the check's La₂O₃ on GaN, the barrier for holes is 0.97 eV below one group's measured value. This design may miss by another amount.", "quench_ps": 13.8, "partly_crystallised": false, "strongest_bragg_peak_of_the_cations": 0.355, "barriers_ev": {"electrons": 2.055, "holes": 0.246}, "r2scan_gap_at_one_k_point_ev": 2.14, "largest_force_left_ev_angstrom": 0.209, "structure_from_learned_potential": {"lattice_angstrom": [[9.567, 5.524, 0.0], [-9.567, 5.524, 0.0], [0.0, 0.0, 48.524]], "sites_fractional": [["Ga", 0.9939, 0.4972, 0.5805], ["Ga", 0.1688, 0.8288, 0.5807], ["Ga", 0.9937, 0.989, 0.5782], ["Ga", 0.1648, 0.3355, 0.5803], ["Ga", 0.3427, 0.6697, 0.5769], ["Ga", 0.3286, 0.1651, 0.5818], ["Ga", 0.4949, 0.4986, 0.5676], ["Ga", 0.6655, 0.8355, 0.5681], ["Ga", 0.5005, 0.0043, 0.5794], ["Ga", 0.6665, 0.3305, 0.5782], ["Ga", 0.8212, 0.6566, 0.5787], ["Ga", 0.8317, 0.1641, 0.5803], ["N", 0.1685, 0.6626, 0.5666], ["N", 0.3305, 0.0003, 0.5665], ["N", 0.1617, 0.1639, 0.5671], ["N", 0.3276, 0.4967, 0.5633], ["N", 0.5007, 0.8395, 0.563], ["N", 0.4966, 0.3308, 0.5651], ["N", 0.6631, 0.6668, 0.5626], ["N", 0.8342, 0.0008, 0.5639], ["N", 0.6675, 0.1655, 0.5651], ["N", 0.8305, 0.4975, 0.5648], ["N", 0.9967, 0.8226, 0.5661], ["N", 0.9972, 0.3321, 0.5662], ["Ga", 0.1654, 0.666, 0.5256], ["Ga", 0.3324, 0.9998, 0.5257], ["Ga", 0.1669, 0.167, 0.5259], ["Ga", 0.329, 0.499, 0.523], ["Ga", 0.4976, 0.8346, 0.523], ["Ga", 0.4995, 0.3289, 0.5239], ["Ga", 0.669, 0.667, 0.5218], ["Ga", 0.8368, 0.004, 0.5235], ["Ga", 0.6672, 0.166, 0.5251], ["Ga", 0.8338, 0.4994, 0.5249], ["Ga", 0.0006, 0.8319, 0.5254], ["Ga", 0.9995, 0.3336, 0.5257], ["N", 0.0, 0.5, 0.5115], ["N", 0.1667, 0.8333, 0.5115], ["N", 0.0, 0.0, 0.5115], ["N", 0.1667, 0.3333, 0.5115], ["N", 0.3333, 0.6667, 0.5115], ["N", 0.3333, 0.1667, 0.5115], ["N", 0.5, 0.5, 0.5115], ["N", 0.6667, 0.8333, 0.5115], ["N", 0.5, 0.0, 0.5115], ["N", 0.6667, 0.3333, 0.5115], ["N", 0.8333, 0.6667, 0.5115], ["N", 0.8333, 0.1667, 0.5115], ["Ga", 0.0, 0.5, 0.4712], ["Ga", 0.1667, 0.8333, 0.4712], ["Ga", 0.0, 0.0, 0.4712], ["Ga", 0.1667, 0.3333, 0.4712], ["Ga", 0.3333, 0.6667, 0.4712], ["Ga", 0.3333, 0.1667, 0.4712], ["Ga", 0.5, 0.5, 0.4712], ["Ga", 0.6667, 0.8333, 0.4712], ["Ga", 0.5, 0.0, 0.4712], ["Ga", 0.6667, 0.3333, 0.4712], ["Ga", 0.8333, 0.6667, 0.4712], ["Ga", 0.8333, 0.1667, 0.4712], ["N", 0.1667, 0.6667, 0.458], ["N", 0.3333, 1.0, 0.458], ["N", 0.1667, 0.1667, 0.458], ["N", 0.3333, 0.5, 0.458], ["N", 0.5, 0.8333, 0.458], ["N", 0.5, 0.3333, 0.458], ["N", 0.6667, 0.6667, 0.458], ["N", 0.8333, 1.0, 0.458], ["N", 0.6667, 0.1667, 0.458], ["N", 0.8333, 0.5, 0.458], ["N", 0.0, 0.8333, 0.458], ["N", 1.0, 0.3333, 0.458], ["Ga", 0.1667, 0.6667, 0.4176], ["Ga", 0.3333, 1.0, 0.4176], ["Ga", 0.1667, 0.1667, 0.4176], ["Ga", 0.3333, 0.5, 0.4176], ["Ga", 0.5, 0.8333, 0.4176], ["Ga", 0.5, 0.3333, 0.4176], ["Ga", 0.6667, 0.6667, 0.4176], ["Ga", 0.8333, 1.0, 0.4176], ["Ga", 0.6667, 0.1667, 0.4176], ["Ga", 0.8333, 0.5, 0.4176], ["Ga", 0.0, 0.8333, 0.4176], ["Ga", 1.0, 0.3333, 0.4176], ["N", 0.0, 0.5, 0.4045], ["N", 0.1667, 0.8333, 0.4045], ["N", 0.0, 0.0, 0.4045], ["N", 0.1667, 0.3333, 0.4045], ["N", 0.3333, 0.6667, 0.4045], ["N", 0.3333, 0.1667, 0.4045], ["N", 0.5, 0.5, 0.4045], ["N", 0.6667, 0.8333, 0.4045], ["N", 0.5, 0.0, 0.4045], ["N", 0.6667, 0.3333, 0.4045], ["N", 0.8333, 0.6667, 0.4045], ["N", 0.8333, 0.1667, 0.4045], ["Ga", 0.0, 0.5, 0.3641], ["Ga", 0.1667, 0.8333, 0.3641], ["Ga", 0.0, 0.0, 0.3641], ["Ga", 0.1667, 0.3333, 0.3641], ["Ga", 0.3333, 0.6667, 0.3641], ["Ga", 0.3333, 0.1667, 0.3641], ["Ga", 0.5, 0.5, 0.3641], ["Ga", 0.6667, 0.8333, 0.3641], ["Ga", 0.5, 0.0, 0.3641], ["Ga", 0.6667, 0.3333, 0.3641], ["Ga", 0.8333, 0.6667, 0.3641], ["Ga", 0.8333, 0.1667, 0.3641], ["N", 0.1667, 0.6667, 0.3509], ["N", 0.3333, 1.0, 0.3509], ["N", 0.1667, 0.1667, 0.3509], ["N", 0.3333, 0.5, 0.3509], ["N", 0.5, 0.8333, 0.3509], ["N", 0.5, 0.3333, 0.3509], ["N", 0.6667, 0.6667, 0.3509], ["N", 0.8333, 1.0, 0.3509], ["N", 0.6667, 0.1667, 0.3509], ["N", 0.8333, 0.5, 0.3509], ["N", 0.0, 0.8333, 0.3509], ["N", 1.0, 0.3333, 0.3509], ["H", 0.3333, 1.0, 0.3299], ["H", 0.1667, 0.1667, 0.3299], ["H", 0.3333, 0.5, 0.3299], ["H", 0.5, 0.8333, 0.3299], ["H", 0.6667, 0.6667, 0.3299], ["H", 0.6667, 0.1667, 0.3299], ["H", 0.8333, 0.5, 0.3299], ["H", 0.0, 0.8333, 0.3299], ["H", 1.0, 0.3333, 0.3299], ["Ga", 0.001, 0.5001, 0.9993], ["Ga", 0.1631, 0.8294, 0.9999], ["Ga", 0.9933, 0.9987, 0.9971], ["Ga", 0.1679, 0.3284, 0.0089], ["Ga", 0.3332, 0.6628, 0.0001], ["Ga", 0.3336, 0.1587, 0.9993], ["Ga", 0.5034, 0.4946, 0.9995], ["Ga", 0.6637, 0.8268, 0.0035], ["Ga", 0.5086, 0.9984, 0.0012], ["Ga", 0.6713, 0.3329, 0.9999], ["Ga", 0.8379, 0.6649, 0.0013], ["Ga", 0.8342, 0.1721, 0.0006], ["N", 0.1667, 0.6642, 0.0132], ["N", 0.3352, 0.9936, 0.0126], ["N", 0.1651, 0.1593, 0.0129], ["N", 0.3372, 0.4965, 0.013], ["N", 0.4972, 0.8259, 0.0146], ["N", 0.4997, 0.3278, 0.0125], ["N", 0.6674, 0.66, 0.0141], ["N", 0.8308, 0.0013, 0.0128], ["N", 0.6687, 0.168, 0.0144], ["N", 0.8364, 0.4987, 0.0138], ["N", 0.0002, 0.8372, 0.0128], ["N", 0.0035, 0.3352, 0.0139], ["Ga", 0.1665, 0.6665, 0.0533], ["Ga", 0.3336, 0.9986, 0.0531], ["Ga", 0.1664, 0.1626, 0.0542], ["Ga", 0.3364, 0.5023, 0.0544], ["Ga", 0.4994, 0.8327, 0.0543], ["Ga", 0.5003, 0.3325, 0.0531], ["Ga", 0.667, 0.6653, 0.0541], ["Ga", 0.8339, 0.0008, 0.0534], ["Ga", 0.6666, 0.167, 0.0541], ["Ga", 0.8336, 0.4997, 0.0538], ["Ga", 0.0003, 0.8342, 0.0532], ["Ga", 0.9983, 0.334, 0.0547], ["N", 0.0, 0.5, 0.0667], ["N", 0.1667, 0.8333, 0.0667], ["N", 0.0, 0.0, 0.0667], ["N", 0.1667, 0.3333, 0.0667], ["N", 0.3333, 0.6667, 0.0667], ["N", 0.3333, 0.1667, 0.0667], ["N", 0.5, 0.5, 0.0667], ["N", 0.6667, 0.8333, 0.0667], ["N", 0.5, 0.0, 0.0667], ["N", 0.6667, 0.3333, 0.0667], ["N", 0.8333, 0.6667, 0.0667], ["N", 0.8333, 0.1667, 0.0667], ["Ga", 0.0, 0.5, 0.107], ["Ga", 0.1667, 0.8333, 0.107], ["Ga", 0.0, 0.0, 0.107], ["Ga", 0.1667, 0.3333, 0.107], ["Ga", 0.3333, 0.6667, 0.107], ["Ga", 0.3333, 0.1667, 0.107], ["Ga", 0.5, 0.5, 0.107], ["Ga", 0.6667, 0.8333, 0.107], ["Ga", 0.5, 0.0, 0.107], ["Ga", 0.6667, 0.3333, 0.107], ["Ga", 0.8333, 0.6667, 0.107], ["Ga", 0.8333, 0.1667, 0.107], ["N", 0.1667, 0.6667, 0.1202], ["N", 0.3333, 1.0, 0.1202], ["N", 0.1667, 0.1667, 0.1202], ["N", 0.3333, 0.5, 0.1202], ["N", 0.5, 0.8333, 0.1202], ["N", 0.5, 0.3333, 0.1202], ["N", 0.6667, 0.6667, 0.1202], ["N", 0.8333, 1.0, 0.1202], ["N", 0.6667, 0.1667, 0.1202], ["N", 0.8333, 0.5, 0.1202], ["N", 0.0, 0.8333, 0.1202], ["N", 1.0, 0.3333, 0.1202], ["Ga", 0.1667, 0.6667, 0.1606], ["Ga", 0.3333, 1.0, 0.1606], ["Ga", 0.1667, 0.1667, 0.1606], ["Ga", 0.3333, 0.5, 0.1606], ["Ga", 0.5, 0.8333, 0.1606], ["Ga", 0.5, 0.3333, 0.1606], ["Ga", 0.6667, 0.6667, 0.1606], ["Ga", 0.8333, 1.0, 0.1606], ["Ga", 0.6667, 0.1667, 0.1606], ["Ga", 0.8333, 0.5, 0.1606], ["Ga", 0.0, 0.8333, 0.1606], ["Ga", 1.0, 0.3333, 0.1606], ["N", 0.0, 0.5, 0.1738], ["N", 0.1667, 0.8333, 0.1738], ["N", 0.0, 0.0, 0.1738], ["N", 0.1667, 0.3333, 0.1738], ["N", 0.3333, 0.6667, 0.1738], ["N", 0.3333, 0.1667, 0.1738], ["N", 0.5, 0.5, 0.1738], ["N", 0.6667, 0.8333, 0.1738], ["N", 0.5, 0.0, 0.1738], ["N", 0.6667, 0.3333, 0.1738], ["N", 0.8333, 0.6667, 0.1738], ["N", 0.8333, 0.1667, 0.1738], ["Ga", 0.0, 0.5, 0.2141], ["Ga", 0.1667, 0.8333, 0.2141], ["Ga", 0.0, 0.0, 0.2141], ["Ga", 0.1667, 0.3333, 0.2141], ["Ga", 0.3333, 0.6667, 0.2141], ["Ga", 0.3333, 0.1667, 0.2141], ["Ga", 0.5, 0.5, 0.2141], ["Ga", 0.6667, 0.8333, 0.2141], ["Ga", 0.5, 0.0, 0.2141], ["Ga", 0.6667, 0.3333, 0.2141], ["Ga", 0.8333, 0.6667, 0.2141], ["Ga", 0.8333, 0.1667, 0.2141], ["N", 0.1667, 0.6667, 0.2273], ["N", 0.3333, 1.0, 0.2273], ["N", 0.1667, 0.1667, 0.2273], ["N", 0.3333, 0.5, 0.2273], ["N", 0.5, 0.8333, 0.2273], ["N", 0.5, 0.3333, 0.2273], ["N", 0.6667, 0.6667, 0.2273], ["N", 0.8333, 1.0, 0.2273], ["N", 0.6667, 0.1667, 0.2273], ["N", 0.8333, 0.5, 0.2273], ["N", 0.0, 0.8333, 0.2273], ["N", 1.0, 0.3333, 0.2273], ["H", 0.3333, 1.0, 0.2483], ["H", 0.1667, 0.1667, 0.2483], ["H", 0.3333, 0.5, 0.2483], ["H", 0.5, 0.8333, 0.2483], ["H", 0.6667, 0.6667, 0.2483], ["H", 0.6667, 0.1667, 0.2483], ["H", 0.8333, 0.5, 0.2483], ["H", 0.0, 0.8333, 0.2483], ["H", 1.0, 0.3333, 0.2483], ["La", 0.8693, 0.1779, 0.8664], ["O", 0.3417, 0.1847, 0.6194], ["O", 0.3075, 0.0548, 0.8055], ["O", 0.5058, 0.9939, 0.6167], ["O", 0.9768, 0.0185, 0.9598], ["La", 0.0487, 0.9513, 0.7061], ["La", 0.5267, 0.7227, 0.8814], ["O", 0.7315, 0.5918, 0.8418], ["O", 0.381, 0.0501, 0.9084], ["O", 0.9494, 0.46, 0.7858], ["O", 0.5031, 0.4167, 0.8934], ["O", 0.3803, 0.8458, 0.8696], ["La", 0.1272, 0.0926, 0.8364], ["O", 0.6791, 0.1972, 0.9159], ["O", 0.8341, 0.1471, 0.618], ["Ti", 0.5809, 0.8848, 0.7592], ["La", 0.3338, 0.7466, 0.7081], ["O", 0.0582, 0.0139, 0.8792], ["O", 0.6078, 0.7443, 0.7745], ["O", 0.6113, 0.3958, 0.6722], ["O", 0.1424, 0.8096, 0.9618], ["O", 0.587, 0.8281, 0.722], ["Ti", 0.8237, 0.3315, 0.9355], ["Ti", 0.1334, 0.5687, 0.7791], ["O", 0.6027, 0.1213, 0.8602], ["La", 0.5316, 0.4335, 0.6334], ["O", 0.615, 0.281, 0.8079], ["O", 0.2631, 0.9283, 0.7107], ["O", 0.0276, 0.7016, 0.8527], ["O", 0.8941, 0.7153, 0.6882], ["O", 0.4035, 0.3592, 0.7909], ["La", 0.1736, 0.4448, 0.9352], ["La", 0.8834, 0.7778, 0.8751], ["La", 0.2026, 0.5853, 0.639], ["O", 0.244, 0.2664, 0.9165], ["La", 0.7764, 0.2066, 0.7937], ["O", 0.5464, 0.9831, 0.965], ["La", 0.3696, 0.8369, 0.8217], ["O", 0.5538, 0.9094, 0.9099], ["O", 0.9593, 0.257, 0.6719], ["La", 0.0811, 0.5454, 0.8692], ["O", 0.1806, 0.3628, 0.618], ["La", 0.0395, 0.149, 0.6412], ["O", 0.3062, 0.5147, 0.8912], ["O", 0.4865, 0.6973, 0.8344], ["La", 0.6279, 0.3622, 0.855], ["O", 0.6988, 0.7203, 0.9141], ["O", 0.5248, 0.4991, 0.9606], ["La", 0.5927, 0.2702, 0.7118], ["La", 0.0915, 0.3801, 0.7128], ["La", 0.7798, 0.0717, 0.7042], ["O", 0.757, 0.6285, 0.6144], ["La", 0.4654, 0.5218, 0.7539], ["O", 0.3981, 0.8354, 0.758], ["La", 0.6584, 0.6741, 0.6945], ["O", 0.2428, 0.4854, 0.7782], ["O", 0.3876, 0.8103, 0.6623], ["O", 0.017, 0.1371, 0.7184], ["O", 0.4055, 0.6782, 0.612], ["O", 0.6662, 0.7999, 0.9656], ["La", 0.9136, 0.5858, 0.7244], ["O", 0.8378, 0.6618, 0.9626], ["La", 0.9262, 0.6593, 0.8112], ["Ti", 0.497, 0.0124, 0.8873], ["La", 0.9564, 0.7705, 0.64], ["O", 0.1457, 0.6377, 0.9179], ["La", 0.1349, 0.0201, 0.9279], ["O", 0.3245, 0.141, 0.962], ["Ti", 0.446, 0.2203, 0.791], ["O", 0.0031, 0.8025, 0.7472], ["O", 0.5403, 0.6292, 0.6567], ["O", 0.1323, 0.5688, 0.6844], ["La", 0.5881, 0.855, 0.6391], ["O", 0.8627, 0.3714, 0.852], ["O", 0.3426, 0.5193, 0.7171], ["O", 0.6225, 0.1231, 0.6786], ["O", 0.8258, 0.3434, 0.7185], ["O", 0.1964, 0.5861, 0.8267], ["O", 0.8515, 0.2097, 0.9632], ["O", 0.9813, 0.5006, 0.6187], ["O", 0.361, 0.2862, 0.8505], ["Ti", 0.3148, 0.3508, 0.8838], ["O", 0.1742, 0.8178, 0.6192], ["La", 0.7473, 0.0051, 0.9399], ["O", 0.1269, 0.5986, 0.742], ["La", 0.2407, 0.9228, 0.7585], ["O", 0.8853, 0.1178, 0.8212], ["O", 0.7196, 0.0692, 0.7528], ["La", 0.5036, 0.2847, 0.9328], ["O", 0.4486, 0.1735, 0.7556], ["O", 0.1351, 0.3027, 0.8579], ["O", 0.6522, 0.3255, 0.6154], ["O", 0.7446, 0.901, 0.8654], ["O", 0.1209, 0.9918, 0.6618], ["La", 0.3475, 0.8417, 0.9402], ["La", 0.7919, 0.299, 0.6466], ["O", 0.162, 0.7432, 0.7922], ["Ti", 0.9973, 0.6465, 0.9361], ["O", 0.6885, 0.3367, 0.9624], ["La", 0.3121, 0.466, 0.823], ["O", 0.9455, 0.8715, 0.8225], ["O", 0.3227, 0.6427, 0.9625], ["O", 0.7835, 0.9067, 0.6745], ["O", 0.9503, 0.9492, 0.6146], ["O", 0.0043, 0.7851, 0.9151], ["O", 0.9956, 0.4942, 0.9612], ["La", 0.3495, 0.0043, 0.6476], ["O", 0.5921, 0.9603, 0.8002], ["La", 0.7253, 0.859, 0.8175], ["Ti", 0.683, 0.6618, 0.9485], ["O", 0.9639, 0.3206, 0.9122], ["O", 0.6547, 0.5067, 0.7307], ["O", 0.8487, 0.4975, 0.9178]]}, "structure_after_r2scan": {"lattice_angstrom": [[9.567, 5.524, 0.0], [-9.567, 5.524, 0.0], [0.0, 0.0, 48.524]], "sites_fractional": [["Ga", 0.9979, 0.5021, 0.5808], ["Ga", 0.17, 0.8341, 0.5807], ["Ga", 0.9967, 0.9953, 0.5785], ["Ga", 0.1659, 0.3362, 0.5807], ["Ga", 0.3394, 0.6703, 0.5787], ["Ga", 0.3322, 0.1694, 0.5817], ["Ga", 0.4956, 0.5009, 0.5684], ["Ga", 0.6671, 0.8369, 0.5694], ["Ga", 0.5011, 0.007, 0.5795], ["Ga", 0.6693, 0.3344, 0.5781], ["Ga", 0.8254, 0.6603, 0.5788], ["Ga", 0.8327, 0.1683, 0.5813], ["N", 0.1696, 0.6676, 0.5663], ["N", 0.3325, 0.0036, 0.5661], ["N", 0.1649, 0.1672, 0.5666], ["N", 0.3287, 0.4997, 0.5637], ["N", 0.5009, 0.8393, 0.564], ["N", 0.4994, 0.3343, 0.5647], ["N", 0.6648, 0.6685, 0.5627], ["N", 0.8344, 0.0039, 0.5644], ["N", 0.6688, 0.1681, 0.5651], ["N", 0.8341, 0.5012, 0.5646], ["N", 0.9979, 0.8277, 0.566], ["N", 0.9988, 0.335, 0.5664], ["Ga", 0.1657, 0.6667, 0.526], ["Ga", 0.3325, 0.0003, 0.5259], ["Ga", 0.1673, 0.1675, 0.5261], ["Ga", 0.329, 0.4994, 0.5237], ["Ga", 0.4976, 0.8345, 0.5239], ["Ga", 0.4997, 0.3297, 0.5242], ["Ga", 0.669, 0.6673, 0.5224], ["Ga", 0.8366, 0.0042, 0.5241], ["Ga", 0.6675, 0.1663, 0.5254], ["Ga", 0.8344, 0.4999, 0.5251], ["Ga", 0.0008, 0.8325, 0.5258], ["Ga", 0.9994, 0.3339, 0.5262], ["N", 0.0, 0.5, 0.5115], ["N", 0.1667, 0.8333, 0.5115], ["N", 0.0, 0.0, 0.5115], ["N", 0.1667, 0.3333, 0.5115], ["N", 0.3333, 0.6667, 0.5115], ["N", 0.3333, 0.1667, 0.5115], ["N", 0.5, 0.5, 0.5115], ["N", 0.6667, 0.8333, 0.5115], ["N", 0.5, 0.0, 0.5115], ["N", 0.6667, 0.3333, 0.5115], ["N", 0.8333, 0.6667, 0.5115], ["N", 0.8333, 0.1667, 0.5115], ["Ga", 0.0, 0.5, 0.4712], ["Ga", 0.1667, 0.8333, 0.4712], ["Ga", 0.0, 0.0, 0.4712], ["Ga", 0.1667, 0.3333, 0.4712], ["Ga", 0.3333, 0.6667, 0.4712], ["Ga", 0.3333, 0.1667, 0.4712], ["Ga", 0.5, 0.5, 0.4712], ["Ga", 0.6667, 0.8333, 0.4712], ["Ga", 0.5, 0.0, 0.4712], ["Ga", 0.6667, 0.3333, 0.4712], ["Ga", 0.8333, 0.6667, 0.4712], ["Ga", 0.8333, 0.1667, 0.4712], ["N", 0.1667, 0.6667, 0.458], ["N", 0.3333, 1.0, 0.458], ["N", 0.1667, 0.1667, 0.458], ["N", 0.3333, 0.5, 0.458], ["N", 0.5, 0.8333, 0.458], ["N", 0.5, 0.3333, 0.458], ["N", 0.6667, 0.6667, 0.458], ["N", 0.8333, 1.0, 0.458], ["N", 0.6667, 0.1667, 0.458], ["N", 0.8333, 0.5, 0.458], ["N", 0.0, 0.8333, 0.458], ["N", 1.0, 0.3333, 0.458], ["Ga", 0.1667, 0.6667, 0.4176], ["Ga", 0.3333, 1.0, 0.4176], ["Ga", 0.1667, 0.1667, 0.4176], ["Ga", 0.3333, 0.5, 0.4176], ["Ga", 0.5, 0.8333, 0.4176], ["Ga", 0.5, 0.3333, 0.4176], ["Ga", 0.6667, 0.6667, 0.4176], ["Ga", 0.8333, 1.0, 0.4176], ["Ga", 0.6667, 0.1667, 0.4176], ["Ga", 0.8333, 0.5, 0.4176], ["Ga", 0.0, 0.8333, 0.4176], ["Ga", 1.0, 0.3333, 0.4176], ["N", 0.0, 0.5, 0.4045], ["N", 0.1667, 0.8333, 0.4045], ["N", 0.0, 0.0, 0.4045], ["N", 0.1667, 0.3333, 0.4045], ["N", 0.3333, 0.6667, 0.4045], ["N", 0.3333, 0.1667, 0.4045], ["N", 0.5, 0.5, 0.4045], ["N", 0.6667, 0.8333, 0.4045], ["N", 0.5, 0.0, 0.4045], ["N", 0.6667, 0.3333, 0.4045], ["N", 0.8333, 0.6667, 0.4045], ["N", 0.8333, 0.1667, 0.4045], ["Ga", 0.0, 0.5, 0.3641], ["Ga", 0.1667, 0.8333, 0.3641], ["Ga", 0.0, 0.0, 0.3641], ["Ga", 0.1667, 0.3333, 0.3641], ["Ga", 0.3333, 0.6667, 0.3641], ["Ga", 0.3333, 0.1667, 0.3641], ["Ga", 0.5, 0.5, 0.3641], ["Ga", 0.6667, 0.8333, 0.3641], ["Ga", 0.5, 0.0, 0.3641], ["Ga", 0.6667, 0.3333, 0.3641], ["Ga", 0.8333, 0.6667, 0.3641], ["Ga", 0.8333, 0.1667, 0.3641], ["N", 0.1667, 0.6667, 0.3509], ["N", 0.3333, 1.0, 0.3509], ["N", 0.1667, 0.1667, 0.3509], ["N", 0.3333, 0.5, 0.3509], ["N", 0.5, 0.8333, 0.3509], ["N", 0.5, 0.3333, 0.3509], ["N", 0.6667, 0.6667, 0.3509], ["N", 0.8333, 1.0, 0.3509], ["N", 0.6667, 0.1667, 0.3509], ["N", 0.8333, 0.5, 0.3509], ["N", 0.0, 0.8333, 0.3509], ["N", 1.0, 0.3333, 0.3509], ["H", 0.3333, 1.0, 0.3299], ["H", 0.1667, 0.1667, 0.3299], ["H", 0.3333, 0.5, 0.3299], ["H", 0.5, 0.8333, 0.3299], ["H", 0.6667, 0.6667, 0.3299], ["H", 0.6667, 0.1667, 0.3299], ["H", 0.8333, 0.5, 0.3299], ["H", 0.0, 0.8333, 0.3299], ["H", 1.0, 0.3333, 0.3299], ["Ga", 0.0006, 0.5022, 0.9985], ["Ga", 0.1662, 0.8319, 0.9983], ["Ga", 0.9946, 0.0006, 0.997], ["Ga", 0.168, 0.33, 0.0084], ["Ga", 0.3329, 0.6647, 0.9986], ["Ga", 0.3325, 0.1617, 0.9993], ["Ga", 0.5045, 0.4971, 0.9993], ["Ga", 0.6639, 0.8281, 0.0034], ["Ga", 0.5061, 0.9979, 0.9993], ["Ga", 0.6698, 0.3328, 0.9994], ["Ga", 0.8388, 0.6664, 0.001], ["Ga", 0.8332, 0.1745, 0.0005], ["N", 0.1669, 0.6657, 0.0127], ["N", 0.3354, 0.9962, 0.0122], ["N", 0.1641, 0.161, 0.0135], ["N", 0.3375, 0.4986, 0.0127], ["N", 0.4969, 0.827, 0.0141], ["N", 0.5001, 0.3302, 0.0126], ["N", 0.6689, 0.662, 0.0142], ["N", 0.8312, 0.0031, 0.0128], ["N", 0.666, 0.1673, 0.0141], ["N", 0.8356, 0.4991, 0.0135], ["N", 0.0024, 0.8383, 0.0123], ["N", 0.0036, 0.3374, 0.0136], ["Ga", 0.1665, 0.6669, 0.0527], ["Ga", 0.3337, 0.9987, 0.0526], ["Ga", 0.1662, 0.163, 0.054], ["Ga", 0.3366, 0.5028, 0.0539], ["Ga", 0.499, 0.833, 0.0537], ["Ga", 0.5004, 0.3328, 0.0529], ["Ga", 0.6673, 0.6655, 0.0539], ["Ga", 0.8338, 0.001, 0.0531], ["Ga", 0.6657, 0.1666, 0.0535], ["Ga", 0.8334, 0.4997, 0.0533], ["Ga", 0.0009, 0.8344, 0.0527], ["Ga", 0.9983, 0.3344, 0.0543], ["N", 0.0, 0.5, 0.0667], ["N", 0.1667, 0.8333, 0.0667], ["N", 0.0, 0.0, 0.0667], ["N", 0.1667, 0.3333, 0.0667], ["N", 0.3333, 0.6667, 0.0667], ["N", 0.3333, 0.1667, 0.0667], ["N", 0.5, 0.5, 0.0667], ["N", 0.6667, 0.8333, 0.0667], ["N", 0.5, 0.0, 0.0667], ["N", 0.6667, 0.3333, 0.0667], ["N", 0.8333, 0.6667, 0.0667], ["N", 0.8333, 0.1667, 0.0667], ["Ga", 0.0, 0.5, 0.107], ["Ga", 0.1667, 0.8333, 0.107], ["Ga", 0.0, 0.0, 0.107], ["Ga", 0.1667, 0.3333, 0.107], ["Ga", 0.3333, 0.6667, 0.107], ["Ga", 0.3333, 0.1667, 0.107], ["Ga", 0.5, 0.5, 0.107], ["Ga", 0.6667, 0.8333, 0.107], ["Ga", 0.5, 0.0, 0.107], ["Ga", 0.6667, 0.3333, 0.107], ["Ga", 0.8333, 0.6667, 0.107], ["Ga", 0.8333, 0.1667, 0.107], ["N", 0.1667, 0.6667, 0.1202], ["N", 0.3333, 1.0, 0.1202], ["N", 0.1667, 0.1667, 0.1202], ["N", 0.3333, 0.5, 0.1202], ["N", 0.5, 0.8333, 0.1202], ["N", 0.5, 0.3333, 0.1202], ["N", 0.6667, 0.6667, 0.1202], ["N", 0.8333, 1.0, 0.1202], ["N", 0.6667, 0.1667, 0.1202], ["N", 0.8333, 0.5, 0.1202], ["N", 0.0, 0.8333, 0.1202], ["N", 1.0, 0.3333, 0.1202], ["Ga", 0.1667, 0.6667, 0.1606], ["Ga", 0.3333, 1.0, 0.1606], ["Ga", 0.1667, 0.1667, 0.1606], ["Ga", 0.3333, 0.5, 0.1606], ["Ga", 0.5, 0.8333, 0.1606], ["Ga", 0.5, 0.3333, 0.1606], ["Ga", 0.6667, 0.6667, 0.1606], ["Ga", 0.8333, 1.0, 0.1606], ["Ga", 0.6667, 0.1667, 0.1606], ["Ga", 0.8333, 0.5, 0.1606], ["Ga", 0.0, 0.8333, 0.1606], ["Ga", 1.0, 0.3333, 0.1606], ["N", 0.0, 0.5, 0.1738], ["N", 0.1667, 0.8333, 0.1738], ["N", 0.0, 0.0, 0.1738], ["N", 0.1667, 0.3333, 0.1738], ["N", 0.3333, 0.6667, 0.1738], ["N", 0.3333, 0.1667, 0.1738], ["N", 0.5, 0.5, 0.1738], ["N", 0.6667, 0.8333, 0.1738], ["N", 0.5, 0.0, 0.1738], ["N", 0.6667, 0.3333, 0.1738], ["N", 0.8333, 0.6667, 0.1738], ["N", 0.8333, 0.1667, 0.1738], ["Ga", 0.0, 0.5, 0.2141], ["Ga", 0.1667, 0.8333, 0.2141], ["Ga", 0.0, 0.0, 0.2141], ["Ga", 0.1667, 0.3333, 0.2141], ["Ga", 0.3333, 0.6667, 0.2141], ["Ga", 0.3333, 0.1667, 0.2141], ["Ga", 0.5, 0.5, 0.2141], ["Ga", 0.6667, 0.8333, 0.2141], ["Ga", 0.5, 0.0, 0.2141], ["Ga", 0.6667, 0.3333, 0.2141], ["Ga", 0.8333, 0.6667, 0.2141], ["Ga", 0.8333, 0.1667, 0.2141], ["N", 0.1667, 0.6667, 0.2273], ["N", 0.3333, 1.0, 0.2273], ["N", 0.1667, 0.1667, 0.2273], ["N", 0.3333, 0.5, 0.2273], ["N", 0.5, 0.8333, 0.2273], ["N", 0.5, 0.3333, 0.2273], ["N", 0.6667, 0.6667, 0.2273], ["N", 0.8333, 1.0, 0.2273], ["N", 0.6667, 0.1667, 0.2273], ["N", 0.8333, 0.5, 0.2273], ["N", 0.0, 0.8333, 0.2273], ["N", 1.0, 0.3333, 0.2273], ["H", 0.3333, 1.0, 0.2483], ["H", 0.1667, 0.1667, 0.2483], ["H", 0.3333, 0.5, 0.2483], ["H", 0.5, 0.8333, 0.2483], ["H", 0.6667, 0.6667, 0.2483], ["H", 0.6667, 0.1667, 0.2483], ["H", 0.8333, 0.5, 0.2483], ["H", 0.0, 0.8333, 0.2483], ["H", 1.0, 0.3333, 0.2483], ["La", 0.8981, 0.1514, 0.8698], ["O", 0.3551, 0.1963, 0.6187], ["O", 0.316, 0.0865, 0.8047], ["O", 0.5043, 0.0018, 0.6165], ["O", 0.979, 0.022, 0.96], ["La", 0.0665, 0.9791, 0.7072], ["La", 0.5362, 0.7466, 0.8829], ["O", 0.7051, 0.6132, 0.8368], ["O", 0.3718, 0.0558, 0.9112], ["O", 0.9646, 0.4754, 0.7896], ["O", 0.5056, 0.4265, 0.893], ["O", 0.3863, 0.8597, 0.8768], ["La", 0.1373, 0.1055, 0.8338], ["O", 0.6596, 0.229, 0.9111], ["O", 0.8315, 0.1552, 0.619], ["Ti", 0.5919, 0.9098, 0.7637], ["La", 0.3395, 0.7758, 0.711], ["O", 0.0531, 0.0293, 0.879], ["O", 0.6085, 0.7567, 0.7766], ["O", 0.6241, 0.3984, 0.6708], ["O", 0.155, 0.8142, 0.9603], ["O", 0.5949, 0.8489, 0.7251], ["Ti", 0.8097, 0.3363, 0.9338], ["Ti", 0.1492, 0.5945, 0.7841], ["O", 0.5333, 0.1215, 0.8556], ["La", 0.5423, 0.4455, 0.6341], ["O", 0.6338, 0.3158, 0.807], ["O", 0.2689, 0.9544, 0.713], ["O", 0.9598, 0.6324, 0.8523], ["O", 0.9041, 0.7484, 0.6883], ["O", 0.4206, 0.3878, 0.788], ["La", 0.1644, 0.4441, 0.9343], ["La", 0.8909, 0.7813, 0.8738], ["La", 0.1892, 0.571, 0.6442], ["O", 0.2424, 0.2772, 0.9155], ["La", 0.798, 0.2254, 0.8017], ["O", 0.5339, 0.9779, 0.9631], ["La", 0.3899, 0.8728, 0.8266], ["O", 0.6023, 0.962, 0.9062], ["O", 0.0142, 0.3401, 0.6669], ["La", 0.0661, 0.5144, 0.865], ["O", 0.1806, 0.3591, 0.6179], ["La", 0.0337, 0.16, 0.6446], ["O", 0.3141, 0.5303, 0.8921], ["O", 0.4965, 0.7317, 0.8368], ["La", 0.6242, 0.3829, 0.8542], ["O", 0.7074, 0.7296, 0.9143], ["O", 0.5297, 0.5068, 0.9608], ["La", 0.6069, 0.2957, 0.7137], ["La", 0.0902, 0.4056, 0.7134], ["La", 0.7741, 0.0824, 0.7078], ["O", 0.7661, 0.6405, 0.6143], ["La", 0.4695, 0.5493, 0.7516], ["O", 0.4126, 0.8686, 0.7617], ["La", 0.6714, 0.7041, 0.6951], ["O", 0.2619, 0.5152, 0.7784], ["O", 0.3875, 0.8218, 0.6644], ["O", 0.0226, 0.1657, 0.7112], ["O", 0.3903, 0.6757, 0.6141], ["O", 0.6695, 0.8035, 0.9658], ["La", 0.9408, 0.6178, 0.7223], ["O", 0.8438, 0.6688, 0.9625], ["La", 0.9105, 0.6554, 0.8082], ["Ti", 0.504, 0.0463, 0.8886], ["La", 0.9635, 0.7905, 0.6405], ["O", 0.138, 0.6303, 0.9161], ["La", 0.1388, 0.0288, 0.927], ["O", 0.3144, 0.1574, 0.9625], ["Ti", 0.4621, 0.2485, 0.7898], ["O", 0.008, 0.828, 0.7479], ["O", 0.5579, 0.6441, 0.6564], ["O", 0.1157, 0.6114, 0.6895], ["La", 0.5814, 0.8651, 0.6406], ["O", 0.8582, 0.3174, 0.8487], ["O", 0.3377, 0.5459, 0.715], ["O", 0.6324, 0.1362, 0.6803], ["O", 0.8414, 0.3669, 0.7176], ["O", 0.2105, 0.6002, 0.8268], ["O", 0.8421, 0.2127, 0.9635], ["O", 0.992, 0.5137, 0.6185], ["O", 0.3751, 0.3173, 0.8483], ["Ti", 0.3162, 0.3675, 0.883], ["O", 0.1751, 0.837, 0.6188], ["La", 0.7562, 0.0112, 0.9411], ["O", 0.1421, 0.6418, 0.747], ["La", 0.2404, 0.9355, 0.7621], ["O", 0.9167, 0.1098, 0.8224], ["O", 0.736, 0.0888, 0.7567], ["La", 0.494, 0.2963, 0.9325], ["O", 0.4592, 0.1937, 0.7552], ["O", 0.1471, 0.3207, 0.8589], ["O", 0.6635, 0.3393, 0.6149], ["O", 0.7569, 0.9014, 0.8658], ["O", 0.1319, 0.0117, 0.6621], ["La", 0.3469, 0.8368, 0.9346], ["La", 0.7929, 0.3126, 0.6482], ["O", 0.1662, 0.7656, 0.7978], ["Ti", 0.0019, 0.6512, 0.9351], ["O", 0.6813, 0.337, 0.9619], ["La", 0.3498, 0.5014, 0.8218], ["O", 0.9687, 0.8734, 0.8255], ["O", 0.32, 0.6418, 0.9613], ["O", 0.7833, 0.9361, 0.6737], ["O", 0.958, 0.9667, 0.6149], ["O", 0.0142, 0.7929, 0.9143], ["O", 0.9923, 0.4977, 0.9607], ["La", 0.3511, 0.0173, 0.6482], ["O", 0.6096, 0.9784, 0.8041], ["La", 0.7355, 0.8579, 0.818], ["Ti", 0.689, 0.6681, 0.9483], ["O", 0.9435, 0.3028, 0.9135], ["O", 0.6571, 0.527, 0.7285], ["O", 0.8478, 0.505, 0.9176]]}, "definitions": "The barrier for holes is the channel's valence edge less the insulator's, and that for electrons is the insulator's conduction edge less the channel's. By our own rule, the glass's valence edge passes over one filled level for every 20 anions, which in oxides usually puts it 0.2 to 0.7 eV under the highest, and with nitrogen can put it further. Its conduction edge passes over up to as many empty levels that are spread over fewer than ten atoms.", "run_times": ["r²SCAN and HSE06 on the channel's crystal (4 atoms): 11 s on 16 vCPUs (Intel Xeon).", "melt, quench and vibrations of the glass with PET-MAD, 6 runs (91 atoms): 893 to 1,368 s each on 4 vCPUs (AMD EPYC, Intel Xeon).", "r²SCAN relaxation of the glass in the DFT code, 6 runs (91 atoms): 183 to 804 s each on 16 vCPUs (AMD EPYC, Intel Xeon).", "levels of the glass in the DFT code, once with HSE06 and twice with dielectric-dependent PBE0, 6 runs (91 atoms): 216 to 385 s each on 16 vCPUs (AMD EPYC).", "melt and quench of the insulator on the channel with PET-MAD, 10 runs (281 atoms): 567 to 2,138 s each on 16 vCPUs (AMD EPYC, Intel Xeon).", "r²SCAN relaxation of the stack in the DFT code, 10 runs (371 atoms): 647 to 1,999 s each on 16 vCPUs (AMD EPYC, Intel Xeon)."]}